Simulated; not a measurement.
{"material": "amorphous SiO₂/largely crystalline HfO₂ with an oxide layer of 50% Ca and 50% La", "family": "dipole layers between amorphous silica and largely crystalline hafnia", "design": {"dopant": "Ca", "codopant": "La", "share": 50}, "added_cations_1e14_per_cm2": {"Ca": 3.63, "La": 3.63}, "method": "Learned potentials made this structure. NEP89 quenched the two films, and PET-MAD relaxed them, and then, with every mass set to 25 u, melted the middle of the stack at 5000 K, held it at 3200 K for 4.5 ps, cooled it to 1400 K in 9 ps and then to 100 K, and relaxed it. r²SCAN at 500 eV (PAW, Γ point, dipole correction) then relaxed it for up to 12 steps, towards 0.12 eV/Å. Atoms tagged 0 stayed where the potentials put them, and those tagged 2 moved as one body. The undoped stacks' and crystalline oxides' values were calculated beforehand in the DFT code, with the same PAW files. A threshold shift is the vacuum step of a blank, which is the same stack with a layer of HfO₂, less this stack's.", "check_against_measurements": "This method missed its check: for six elements, differences between mean shifts were 0.32 V off, where 0.25 was allowed and predicting no change gives 0.44. That supports a large change's direction, and not its size. The other quantities are unchecked. No measured shift was compared for Ca.", "limits": "There is no silicon channel, gate metal or fixed charge, and the layer was put at the interface by hand. The potentials have no explicit long-range electrostatics. PET-MAD's energies favour large dipoles more than r²SCAN's do, so it probably exaggerates differences between layers. The slab's free faces can set its gap. The melt's height is fixed by an assumed volume for each oxide, which the added thickness mostly repeats.", "note": "This is one small glass. Its step scatters from glass to glass by 0.6 to 1.2 V, depending on the layer, so only the mean of many is a prediction. A state's shares are as the DFT code divides it among the atoms, and another division would give other shares.", "zero_of_the_shifts": "The blank only adds HfO₂ to HfO₂, which should shift nothing, yet its vacuum step lies 0.26 ± 0.05 V from that of the stack with no layer, for an unknown cause. So the zero of these shifts is unsure by about that much, and those from the blank were mostly more negative than the measured ones.", "threshold_shift_of_all_cells_V": {"mean": -0.722, "standard_error": 0.076, "cells": 127, "mean_from_the_stack_with_no_layer": -0.454}, "r2SCAN": {"vacuum_step_hafnia_less_silica_eV": -0.42, "slab_gap_eV": 4.159, "highest_filled_state_shares": {"Si": 0.0, "O": 0.93, "Hf": 0.03, "La": 0.04, "Ca": 0.0}, "lowest_empty_state_shares": {"Si": 0.19, "O": 0.65, "Hf": 0.01, "La": 0.13, "Ca": 0.01}, "threshold_shift_V": -1.06, "largest_force_left_eV_per_angstrom": 0.099, "dopants": {"Ca": {"effective_coordination_number": 4.87, "oxygen_bond_angstrom": 2.351, "share_of_its_oxygens_on_Si": 0.53, "share_of_its_oxygens_on_Hf": 0.47}, "La": {"effective_coordination_number": 4.79, "oxygen_bond_angstrom": 2.393, "share_of_its_oxygens_on_Si": 0.53, "share_of_its_oxygens_on_Hf": 0.47}}, "Si_O_Si_bridges": 42, "oxygens_on_one_Si": 12, "O_O_bonds": 0}, "structure_from_the_learned_potentials": {"cell_angstrom": [10.5, 10.5, 29.0], "elements": "Si O Si O O O O O O Si O O Si O O O Si O O O Si O O O Si O O O O O Si O Si Si Si Si Si Si O O O O O Si Si O O O Si O O Si O Si Si O O Si O Si O O O O Si O O O O O Si O O Hf O O O O O O O O Hf Hf O Hf O O Hf O O O O O O O O O Hf Hf Hf Hf Hf Hf Hf O Hf O O O O O Hf Hf Hf Hf O O O Hf O O O Hf O O O Hf O O O O O Hf Hf O O O O Hf O Hf O O La O O O La O O Ca La Ca Ca O La O O O Ca O", "tags": "001010011000010001111111000001010000111000110110110101100110010001101110211221221112112121212112221212111221111211212211222211222212122112121221111111111111111111", "positions_angstrom": [[4.132, 8.754, 5.896], [2.688, 8.373, 5.195], [3.962, 10.288, 13.334], [7.721, 10.191, 6.258], [9.293, 7.297, 12.073], [3.812, 10.216, 6.504], [1.936, 1.716, 6.015], [4.211, 2.241, 10.27], [6.568, 6.822, 12.054], [5.612, 3.394, 6.608], [0.353, 2.418, 8.105], [10.269, 0.332, 6.611], [8.254, 7.881, 8.432], [9.327, 2.88, 10.274], [8.756, 3.938, 7.867], [3.432, 5.638, 8.315], [9.342, 2.672, 8.698], [1.004, 8.847, 11.612], [5.803, 4.761, 13.668], [5.143, 10.381, 9.554], [5.423, 6.203, 13.094], [6.665, 3.045, 10.586], [2.473, 4.036, 12.159], [2.144, 5.942, 10.293], [0.407, 1.832, 6.566], [3.043, 1.366, 8.284], [9.001, 9.326, 8.415], [4.945, 4.82, 6.185], [0.233, 7.231, 5.516], [5.088, 0.753, 12.664], [9.237, 6.753, 5.955], [2.994, 8.195, 9.81], [8.638, 3.799, 6.24], [2.546, 6.866, 8.94], [3.883, 5.871, 6.76], [1.753, 7.31, 6.042], [3.222, 5.176, 11.313], [9.438, 2.693, 13.745], [6.855, 8.736, 16.035], [9.83, 2.774, 5.739], [2.514, 5.866, 5.864], [5.71, 3.415, 8.213], [0.141, 1.742, 13.338], [2.512, 9.087, 11.082], [7.04, 8.724, 6.039], [8.239, 2.846, 12.594], [3.666, 9.056, 12.257], [8.46, 1.379, 8.22], [5.258, 3.392, 9.807], [8.978, 9.856, 11.549], [4.424, 7.41, 6.785], [8.024, 6.654, 11.349], [5.634, 8.903, 5.234], [8.105, 3.518, 11.137], [9.953, 8.826, 12.317], [9.16, 6.843, 7.578], [8.917, 5.226, 5.527], [3.856, 0.79, 9.591], [7.832, 7.449, 9.918], [3.354, 1.25, 6.716], [6.888, 8.104, 7.56], [2.573, 0.478, 13.705], [7.098, 3.296, 5.943], [4.581, 2.198, 6.204], [8.854, 0.055, 7.37], [2.618, 0.17, 10.532], [10.076, 8.956, 13.91], [1.863, 7.658, 7.662], [8.29, 5.096, 11.092], [4.575, 4.7, 10.444], [5.973, 8.722, 14.699], [8.114, 7.74, 5.292], [9.178, 1.658, 23.751], [9.144, 10.36, 19.715], [8.383, 3.076, 17.899], [6.369, 1.656, 23.801], [9.179, 5.161, 23.749], [7.931, 8.658, 20.156], [1.439, 3.407, 21.99], [3.935, 8.657, 23.752], [5.445, 7.162, 17.818], [0.392, 4.804, 16.595], [1.471, 8.531, 18.363], [10.474, 10.405, 23.378], [5.384, 10.457, 17.909], [6.764, 1.595, 18.186], [3.93, 1.663, 23.747], [8.515, 5.141, 20.046], [7.807, 1.658, 22.278], [5.331, 1.834, 19.592], [3.97, 6.906, 21.792], [2.865, 7.049, 18.116], [9.185, 8.659, 23.752], [8.534, 2.3, 15.056], [3.966, 2.691, 14.804], [3.926, 5.161, 23.753], [6.368, 5.156, 23.802], [3.964, 3.414, 21.792], [9.095, 4.037, 16.177], [5.224, 6.908, 23.378], [6.669, 8.696, 18.16], [2.558, 5.159, 22.276], [9.339, 3.299, 19.667], [1.843, 5.194, 17.986], [4.261, 6.915, 19.552], [6.69, 3.408, 21.988], [10.476, 6.908, 23.374], [2.612, 10.448, 18.169], [8.318, 7.475, 17.939], [10.425, 1.325, 19.327], [1.485, 1.812, 16.402], [9.216, 3.406, 21.794], [4.153, 3.495, 19.743], [1.6, 1.864, 18.391], [7.806, 5.158, 22.278], [4.098, 10.383, 19.63], [9.218, 10.406, 21.794], [1.12, 5.158, 23.799], [5.945, 2.47, 16.628], [9.261, 7.024, 19.598], [1.119, 1.657, 23.805], [6.376, 8.659, 23.804], [6.693, 10.407, 21.986], [5.219, 3.408, 23.376], [0.519, 8.955, 16.715], [0.473, 6.604, 18.684], [6.694, 6.909, 21.991], [5.226, 10.406, 23.376], [1.443, 10.408, 21.99], [3.969, 10.404, 21.795], [0.653, 3.699, 18.98], [9.219, 6.909, 21.792], [5.238, 5.024, 19.14], [2.562, 8.659, 22.278], [2.555, 1.658, 22.279], [2.797, 1.645, 20.162], [2.828, 5.194, 20.089], [1.445, 6.91, 21.984], [3.071, 3.3, 18.083], [10.47, 3.406, 23.378], [5.315, 8.704, 19.792], [7.811, 8.658, 22.279], [1.126, 8.656, 23.801], [8.0, 1.687, 20.143], [6.712, 9.921, 11.319], [6.801, 9.219, 13.435], [7.787, 5.386, 15.951], [4.612, 9.718, 14.774], [6.034, 2.522, 14.139], [10.013, 4.125, 14.229], [3.959, 6.219, 12.363], [1.899, 1.886, 11.954], [5.446, 5.263, 16.555], [3.889, 1.035, 16.323], [0.696, 0.07, 15.01], [3.07, 5.199, 16.291], [2.031, 3.84, 14.825], [2.813, 8.704, 20.133], [7.988, 10.452, 18.071], [5.395, 7.185, 14.423], [9.147, 7.843, 15.826], [10.475, 8.876, 19.667]]}, "structure_after_r2SCAN": {"cell_angstrom": [10.5, 10.5, 29.0], "elements": "Si O Si O O O O O O Si O O Si O O O Si O O O Si O O O Si O O O O O Si O Si Si Si Si Si Si O O O O O Si Si O O O Si O O Si O Si Si O O Si O Si O O O O Si O O O O O Si O O Hf O O O O O O O O Hf Hf O Hf O O Hf O O O O O O O O O Hf Hf Hf Hf Hf Hf Hf O Hf O O O O O Hf Hf Hf Hf O O O Hf O O O Hf O O O Hf O O O O O Hf Hf O O O O Hf O Hf O O La O O O La O O Ca La Ca Ca O La O O O Ca O", "tags": "001010011000010001111111000001010000111000110110110101100110010001101110211221221112112121212112221212111221111211212211222211222212122112121221111111111111111111", "positions_angstrom": [[4.132, 8.754, 5.896], [2.688, 8.373, 5.195], [4.028, 10.338, 13.232], [7.721, 10.191, 6.258], [9.372, 7.394, 12.029], [3.812, 10.216, 6.504], [1.936, 1.716, 6.015], [4.205, 2.34, 10.245], [6.692, 6.732, 12.07], [5.612, 3.394, 6.608], [0.353, 2.418, 8.105], [10.269, 0.332, 6.611], [8.254, 7.881, 8.432], [9.297, 2.859, 10.268], [8.756, 3.938, 7.867], [3.432, 5.638, 8.315], [9.342, 2.672, 8.698], [1.082, 8.843, 11.522], [5.729, 4.948, 13.838], [5.222, 10.526, 9.458], [5.498, 6.35, 13.105], [6.685, 3.143, 10.604], [2.614, 4.183, 12.173], [2.171, 5.994, 10.308], [0.407, 1.832, 6.566], [3.043, 1.366, 8.284], [9.001, 9.326, 8.415], [4.945, 4.82, 6.185], [0.233, 7.231, 5.516], [5.039, 0.894, 12.519], [9.237, 6.753, 5.955], [3.056, 8.217, 9.753], [8.638, 3.799, 6.24], [2.546, 6.866, 8.94], [3.883, 5.871, 6.76], [1.753, 7.31, 6.042], [3.319, 5.311, 11.302], [9.604, 2.954, 13.645], [7.089, 9.15, 15.798], [9.83, 2.774, 5.739], [2.514, 5.866, 5.864], [5.71, 3.415, 8.213], [0.222, 1.962, 13.116], [2.586, 9.122, 11.03], [7.04, 8.724, 6.039], [8.282, 3.081, 12.603], [3.728, 9.082, 12.206], [8.46, 1.379, 8.22], [5.28, 3.469, 9.802], [9.126, 9.947, 11.365], [4.424, 7.41, 6.785], [8.113, 6.722, 11.326], [5.634, 8.903, 5.234], [8.149, 3.64, 11.103], [10.043, 8.927, 12.21], [9.16, 6.843, 7.578], [8.917, 5.226, 5.527], [3.894, 0.862, 9.583], [7.831, 7.51, 9.918], [3.354, 1.25, 6.716], [6.888, 8.104, 7.56], [2.625, 0.423, 13.747], [7.098, 3.296, 5.943], [4.581, 2.198, 6.204], [8.854, 0.055, 7.37], [2.7, 0.218, 10.537], [10.139, 9.166, 13.786], [1.863, 7.658, 7.662], [8.438, 5.19, 10.931], [4.645, 4.811, 10.418], [6.175, 8.967, 14.507], [8.114, 7.74, 5.292], [9.284, 2.288, 23.525], [9.229, 10.984, 19.495], [8.46, 3.688, 17.685], [6.475, 2.285, 23.575], [9.285, 5.79, 23.522], [8.022, 9.281, 19.92], [1.545, 4.036, 21.763], [4.04, 9.286, 23.526], [5.567, 7.748, 17.635], [0.608, 5.479, 16.266], [1.564, 9.092, 18.202], [10.579, 11.035, 23.152], [5.463, 11.05, 17.623], [6.837, 2.193, 17.965], [4.035, 2.293, 23.521], [8.601, 5.759, 19.84], [7.912, 2.287, 22.052], [5.4, 2.423, 19.358], [4.076, 7.536, 21.566], [2.981, 7.656, 17.892], [9.29, 9.288, 23.525], [8.799, 2.604, 15.024], [3.929, 2.721, 14.547], [4.032, 5.79, 23.526], [6.474, 5.786, 23.576], [4.07, 4.043, 21.566], [9.382, 4.491, 15.977], [5.329, 7.537, 23.152], [6.795, 9.283, 17.936], [2.663, 5.788, 22.05], [9.409, 3.913, 19.438], [1.992, 5.806, 17.734], [4.374, 7.528, 19.329], [6.795, 4.037, 21.762], [10.582, 7.537, 23.147], [2.667, 11.019, 17.997], [8.402, 8.001, 17.759], [10.508, 1.961, 19.153], [1.475, 2.306, 16.202], [9.321, 4.036, 21.568], [4.215, 4.092, 19.522], [1.667, 2.465, 18.176], [7.912, 5.787, 22.051], [4.205, 10.995, 19.402], [9.324, 11.035, 21.568], [1.225, 5.787, 23.573], [6.088, 3.185, 16.436], [9.372, 7.63, 19.4], [1.224, 2.286, 23.579], [6.481, 9.288, 23.577], [6.798, 11.036, 21.76], [5.324, 4.037, 23.15], [0.646, 9.439, 16.535], [0.572, 7.188, 18.478], [6.8, 7.538, 21.765], [5.332, 11.035, 23.15], [1.548, 11.037, 21.763], [4.074, 11.034, 21.569], [0.67, 4.321, 18.634], [9.324, 7.538, 21.565], [5.348, 5.601, 18.97], [2.667, 9.288, 22.052], [2.661, 2.287, 22.052], [2.88, 2.264, 19.938], [2.92, 5.806, 19.86], [1.551, 7.539, 21.758], [3.094, 3.911, 17.883], [10.575, 4.036, 23.152], [5.42, 9.336, 19.561], [7.916, 9.287, 22.053], [1.231, 9.285, 23.575], [8.062, 2.299, 19.905], [6.909, 10.319, 11.142], [6.886, 9.367, 13.14], [8.157, 5.893, 15.685], [4.793, 9.887, 14.641], [6.064, 2.696, 14.13], [10.239, 4.39, 14.026], [4.053, 6.369, 12.334], [2.245, 2.0, 12.099], [5.758, 5.758, 16.443], [3.652, 1.047, 15.987], [0.555, 0.435, 14.854], [3.35, 5.715, 16.122], [2.292, 4.309, 14.702], [2.928, 9.301, 19.923], [8.079, 11.062, 17.839], [5.575, 7.426, 14.347], [9.382, 8.028, 15.693], [10.557, 9.492, 19.464]]}, "run_times": ["melt and quench of 2 cells with the learned potential PET-MAD, 64 runs (162 atoms): 2,109 to 5,651 s each on 4 vCPUs (AMD EPYC, Intel Xeon).", "r²SCAN relaxation, 128 runs (162 atoms): 99 to 1,797 s each on 16 vCPUs (AMD EPYC, Intel Xeon).", "HSE06 single point, 4 runs (162 atoms): 420 to 709 s each on 16 vCPUs (AMD EPYC)."]}